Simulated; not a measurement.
{"formula": "CrSi2", "space_group": "P6_222", "property": "relaxed structure and formation energy", "method": {"name": "r²SCAN", "program": "dft", "known_error": "On alloys and other crystals with few anions or none in our tests, it missed measured formation enthalpies by 0.05 eV per atom and volumes by 1.5% on average."}, "notes": ["A learned potential took the relaxation's first steps, and DFT finished it. No distortion of lower symmetry was looked for, except any that an order of spins or orbitals brings, so the crystal may be unstable against one.", "The hull is built from a list of measured and predicted phases of these elements, in the same method. Most of those were relaxed by a learned potential and then loosely by DFT, which in a few left the potential's cell as it was.", "In our tests the cohesive energies of 22 transition metals missed by 0.4 eV per atom on average, and a compound carries its elements' errors in proportion.", "A real form can lie above another if it is made at high pressure or temperature. DFT can also misrank two forms, as r²SCAN puts rutile above anatase, and hcp Co above bcc.", "r²SCAN puts the magnetic metals Cr, Fe and Co too low in energy beside many of their compounds, so one that has been made can seem unstable, most of all where that element is among its competing phases. In our tests, the formation energies of CoSb, Co₂P, Zr₂Co, HfCo₂, FeGe, FeSi and Cr₃Si lay about 0.1 to 0.2 eV per atom above measured ones, but those of Pt's alloys with Cr or Fe (CrPt₃, FePt, FePt₃ and Fe₃Pt) lay about as far below.", "In an intermetallic compound, boride, carbide or silicide of a transition metal, the gap in r²SCAN can be too wide as well as too narrow."], "caution": "Some of these results are doubtful; see the notes after them.", "values": {"formation_energy_eV_per_atom": -0.246, "energy_above_hull_meV_per_atom": 21, "cohesive_energy_eV_per_atom": 4.52, "band_gap_eV": 0.57, "gap_is_direct": false, "least_direct_gap_eV": 0.79, "density_g_per_cm3": 5.17, "volume_Å3_per_atom": 11.58, "magnetic_order": "none", "dimensions_of_bonding": 3, "is_polar": false, "nearest_neighbours_Å": {"Cr–Si": 2.45, "Si–Si": 2.45}, "neighbours": {"Cr": "10 Si (4 at 2.45 and 6 at 2.52 Å) and 4 Cr at 3.03 Å", "Si": "5 Si (2 at 2.45, 1 at 2.51 and 2 at 2.52 Å) and 5 Cr (2 at 2.45 and 3 at 2.52 Å)"}, "lowest_mixture_of_other_formulas": [{"formula": "Cr3Si4", "space_group": "I4/mmm", "share_of_atoms": 0.778, "formation_energy_eV_per_atom": -0.186, "structure_is_from": "Alexandria"}, {"formula": "Si", "share_of_atoms": 0.222}], "energy_above_that_mixture_meV_per_atom": -102}, "measured": ["Measured at an unlisted temperature: a = 4.422 Å and c = 6.351 Å (Arkiv foer Kemi, Mineralogi och Geologi, A 11, 1, 1934; COD 1010033). Cells that old were often given in kX units, and so may be 0.2% too short. The relaxed volume is 3.1% smaller. In the measured cell, the relaxed fractional coordinates put every atom within 0.01 Å of its measured place.", "The measured band gap is about 0.35 eV, an indirect gap, at an unstated temperature, by optical absorption, on a polycrystalline film, taken here to be of the form with space group P6_222 (Bost and Mahan, Journal of Applied Physics, 1988).", "The measured bulk modulus is 172 GPa, at room temperature, from the elastic constants, on a single crystal (quoted by Hermet et al., RSC Advances, 2015).", "The measured isotropic shear modulus is 153.3 GPa, at room temperature, from the elastic constants, on a single crystal (quoted by Hermet et al., RSC Advances, 2015).", "The measured isotropic Young's modulus is 354.6 GPa, at room temperature, from the elastic constants, on a single crystal (quoted by Hermet et al., RSC Advances, 2015).", "The measured isotropic Poisson's ratio is 0.16, at room temperature, from the elastic constants, on a single crystal (quoted by Hermet et al., RSC Advances, 2015).", "The measured hardness is 11.2 GPa, a Vickers hardness, on a {1-100} face, by microindentation, on a single crystal (Shishido et al., Journal of Alloys and Compounds, 2004).", "The measured Debye temperature is 793 K, from the elastic constants, on a single crystal (quoted by Hermet et al., RSC Advances, 2015).", "The measured melting point is 1701 K, by differential thermal analysis (Sekido et al., Materials Transactions, 2019).", "The measured linear thermal expansion is 7.51 × 10⁻⁶/K, along c, from room temperature to 800 K, by x-ray diffraction, on a polycrystal (Dasgupta et al., Journal of Applied Physics, 2008). Expansion usually quickens as a crystal warms, so a value that takes in higher temperatures tends to lie above the one at 300 K.", "The measured linear thermal expansion is 14.58 × 10⁻⁶/K, in the basal plane, from room temperature to 800 K, by x-ray diffraction, on a polycrystal (Dasgupta et al., Journal of Applied Physics, 2008). Expansion usually quickens as a crystal warms, so a value that takes in higher temperatures tends to lie above the one at 300 K.", "The measured thermal conductivity of the lattice is 11.7 W/(m K), at 94% of full density, at 300 K, from the total less carriers' part, on a sintered polycrystal (Nakasawa, thesis, 2019).", "The measured thermal conductivity of the lattice is 14.5 W/(m K), along c, at 300 K, on a single crystal (quoted by Nakasawa, thesis, 2019).", "The measured thermal conductivity of the lattice is 10.5 W/(m K), in the basal plane, at 300 K, on a single crystal (quoted by Nakasawa, thesis, 2019).", "The measured highest Raman-active phonon that isn't an LO mode is 456 cm⁻¹, the highest Raman-active mode, at 295 K, by Raman spectroscopy, on a single crystal (Kusuno et al., arXiv:2602.17362, 2026).", "The measured elastic constants are C₁₁ = 372.2 GPa, C₁₂ = 45.3 GPa, C₁₃ = 82.6 GPa, C₃₃ = 385.2 GPa and C₄₄ = 149.1 GPa, at room temperature, on a single crystal (quoted by Hermet et al., RSC Advances, 2015).", "The measured elastic constant C₆₆ is 163.5 GPa (quoted by Kishida et al., Acta Materialia, 2022).", "A measured gap includes the effects of vibrations and of spin–orbit coupling, which usually narrow it, and an optical one is lower again by the exciton's binding. Where the gap is indirect, a value that isn't said to be direct or indirect may be the lowest direct gap.", "Measured: band gap 0.3 eV (approximate).", "Measured: band gap 0.35 eV (C40, thermal gap, resistivity and Hall effect).", "Measured: band gap 0.35 eV (C40 hexagonal, indirect).", "Measured: density 5 g/cm³ (300 K).", "Measured: density 5 g/cm³ (C40, pycnometry).", "Measured: density 4910 kg/m³ (C40).", "Measured: formation enthalpy -23.1 kcal/mol (298 K).", "Measured: formation enthalpy -100.5 kJ/mol (hexagonal, 298 K).", "Measured: smallest direct gap 0.67 eV (optical absorption).", "Measured: volume 12.02 Å³/atom (diffraction)."], "structure": {"cell": {"a": 4.365, "c": 6.314}, "sites": [["Cr", "3c", 0.5, 0, 0], ["Si", "6i", 0.1661, 0.3322, 0]], "relaxed_in": "r²SCAN", "before_relaxation": {"source": "a measured one from the Crystallography Open Database", "space_group": "P6_222", "cell": {"a": 4.422, "c": 6.351}, "sites": [["Cr", "3c", 0.5, 0, 0], ["Si", "6i", 0.1667, 0.3334, 0]]}}, "notes_on_the_results": {"notes": ["With a gap as narrow as this crystal's, r²SCAN can put the wrong valley lowest, as it does in Ge.", "The formation energy is relative to antiferromagnetic bcc Cr and diamond Si.", "The crystal lies 21 meV per atom above another structure of this formula, one from the Materials Project in space group I4/mmm. That structure has a formation energy of −0.267 eV per atom and 11.6 Å³ per atom, and is listed with 3 atoms in its primitive cell. On its own mesh of k-points, that structure's gap is zero in r²SCAN.", "The relaxed crystal is itself among the listed phases, one from the Materials Project, and the Materials Project or the COD lists a sample in its space group.", "No moments survive from a start with parallel spins.", "The band gap is indirect, from L to M. The least direct gap lies at L."]}, "run_times": {"relaxation_and_ground_state": ["r²SCAN single point, 3 runs (9 atoms): from 7 s (486 k-points) to 26 s (108 k-points, spin-polarised) on 4 vCPUs (Intel Xeon), summing to 44 s.", "r²SCAN relaxation (9 atoms, 245 k-points, 5 steps): 23 s on 4 vCPUs (Intel Xeon).", "r²SCAN single point with band energies, 3 runs (9 atoms, 245 k-points): from 6 s (bands at 20 k-points) to 21 s (bands at 111 k-points) on 4 vCPUs (Intel Xeon), summing to 33 s.", "Together these used 6.7 vCPU-minutes."]}}